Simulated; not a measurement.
{"formula": "Cd4ZnO5", "space_group": "I4", "property": "relaxed structure and formation energy", "method": {"name": "r²SCAN", "program": "dft", "known_error": "On oxides and halides in our tests, it missed measured formation enthalpies by 0.07 eV per atom and volumes by 1% on average. Its competing phases and elements may have used any of our builds. Put on one zero, their energies agreed within 0.13 meV per atom in nine of ten, but about one magnetic run in fifty ended in another state."}, "notes": ["A learned potential took the relaxation's first steps, and DFT finished it. No distortion of lower symmetry was looked for, except any that an order of spins or orbitals brings, so the crystal may be unstable against one.", "The hull is built from a list of measured and predicted phases of these elements, in the same method. Most of those were relaxed by a learned potential and then loosely by DFT, which in a few left the potential's cell as it was.", "A label such as O1 counts that element's sites, in the structure's order.", "The formation energy is relative to hcp Cd, hcp Zn and O₂ molecules.", "Our list of phases has no other structure of this formula, so none was compared.", "The gap of an oxide of Zn, Cd, In or tetravalent Sn in r²SCAN is often half the real one."], "caution": "Some of these results are doubtful; see the notes after them.", "values": {"formation_energy_eV_per_atom": -1.281, "energy_above_hull_meV_per_atom": 51, "cohesive_energy_eV_per_atom": 3.28, "band_gap_eV": 0.21, "gap_is_direct": false, "least_direct_gap_eV": 1.35, "density_g_per_cm3": 7.96, "volume_Å3_per_atom": 12.41, "magnetic_order": "none", "dimensions_of_bonding": 3, "is_polar": true, "nearest_neighbours_Å": {"Zn–O": 2.14, "Cd–O": 2.29}, "neighbours": {"Cd": "6 O at 2.29 to 2.45 Å [CdO₆ octahedron, angles 82 to 94°]", "Zn": "6 O (1 at 2.14, 4 at 2.16 and 1 at 2.53 Å) [ZnO₆ octahedron, uneven bonds]", "O1": "2 Zn at 2.14 and 2.53 Å and 4 Cd at 2.29 Å", "O2": "1 Zn at 2.16 Å and 5 Cd at 2.29 to 2.45 Å"}, "shortest_distances_of_other_pairs_Å": {"Cd–Zn": 3.21, "Cd–Cd": 3.23}, "lowest_mixture_of_other_formulas": [{"formula": "CdO", "space_group": "Fm-3m", "share_of_atoms": 0.8, "formation_energy_eV_per_atom": -1.257, "structure_is_from": "the Materials Project"}, {"formula": "ZnO", "space_group": "P6_3mc", "share_of_atoms": 0.2, "formation_energy_eV_per_atom": -1.636, "structure_is_from": "the Materials Project"}], "energy_above_that_mixture_meV_per_atom": 51}, "measured": ["Measured on Cd0.8Zn0.2O (alloy, Fm-3m): optical gap 2.52 eV (film, Optical gap)."], "structure": {"cell": {"a": 7.285, "c": 4.677}, "sites": [["Cd", "8c", 0.0985, 0.2977, 0], ["Zn", "2a", 0, 0, 0.4823], ["O", "2a", 0, 0, 0.0239], ["O", "8c", 0.0885, 0.2823, 0.5037]], "relaxed_in": "r²SCAN", "before_relaxation": {"source": "a calculated one from the Alexandria database", "space_group": "I4", "cell": {"a": 7.398, "c": 4.769}, "sites": [["Cd", "8c", 0.0988, 0.2977, 0], ["Zn", "2a", 0, 0, 0.4793], ["O", "2a", 0, 0, 0.0286], ["O", "8c", 0.088, 0.2821, 0.5048]]}}, "notes_on_the_results": {"notes": ["With a gap as narrow as this crystal's, r²SCAN can put the wrong valley lowest, as it does in Ge.", "Through its 6 O, Cd shares edges with 9 Cd and 3 Zn, and corners with 5 Cd (Cd–O–Cd 172 to 174°) and 1 Zn. Through its 6 O, Zn shares edges with 12 Cd, and corners with 4 Cd and 2 Zn (Zn–O–Zn 180°).", "No moments survive from a start with parallel spins.", "The band gap is indirect, from the zone-boundary point k = (0.5, 0, 0.5) to Γ. The least direct gap lies at Γ. Here k is in the reciprocal axes of the conventional cell."]}, "run_times": {"relaxation_and_ground_state": ["The learned potential PET-MAD, first guess at the structure, which DFT may not use (10 atoms): 12 s on 4 vCPUs (AMD EPYC).", "r²SCAN single point, 5 runs (10 atoms): from 4 s (96 k-points, light settings) to 17 s (360 k-points) on 4 vCPUs (AMD EPYC), summing to 49 s.", "r²SCAN relaxation (10 atoms, 160 k-points, 4 steps): 14 s on 4 vCPUs (AMD EPYC).", "r²SCAN single point with band energies (10 atoms, 180 k-points, bands at 192 k-points): 9 s on 16 vCPUs (AMD EPYC).", "r²SCAN single point with band energies (10 atoms, 180 k-points, bands at 25 k-points): 9 s on 4 vCPUs (AMD EPYC).", "Together these used 8.0 vCPU-minutes."]}}